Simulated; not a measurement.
{"formula": "CrNiIr6", "space_group": "P4/mmm", "property": "Mössbauer parameters", "of": {"nucleus": "193Ir"}, "method": {"name": "r²SCAN", "program": "dft", "known_error": "These runs use the DFT code's usual PAW data, as the ground state did."}, "notes": ["The hyperfine field rests on the calculated magnetic order, leaves out its orbital and dipolar parts, which can be as large, and isn't given as a value. It has hardly been tested at this nucleus, and may be several times off.", "Spin–orbit coupling is left out, which can move the gradients at and beside Ir. In our tests it moved some heavy elements' by next to nothing, and Bi's in Bi₂Se₃ by over half.", "The gradients are those of the magnetic state, whose order, uneven filling of the orbitals or slight distortion can give a site a gradient or an asymmetry that the structure's symmetry forbids.", "The remaining notes are on the crystal's structure and ground state.", "r²SCAN puts the magnetic metals Cr, Fe and Co too low in energy beside many of their compounds, so one that has been made can seem unstable, most of all where that element is among its competing phases.", "r²SCAN can give a metal moments that are too large, or that the real one lacks, and can choose the wrong order."], "values": {"sites": {"Ir1": {"isomer_shift_mm_per_s": 0.53, "quadrupole_splitting_mm_per_s": -1.19, "Vzz_1e21_V_per_m2": -7.27, "asymmetry": 0.63, "Vzz_axis": "along c", "contact_hyperfine_field_T": null}, "Ir2": {"isomer_shift_mm_per_s": 0.53, "quadrupole_splitting_mm_per_s": -1.06, "Vzz_1e21_V_per_m2": -6.86, "asymmetry": 0.18, "Vzz_axis": "at right angles to c", "contact_hyperfine_field_T": null}}, "mean_isomer_shift_mm_per_s": 0.53}, "structure": {"cell": {"a": 5.368, "c": 3.787}, "sites": [["Cr", "1a", 0, 0, 0], ["Ni", "1c", 0.5, 0.5, 0], ["Ir", "2f", 0, 0.5, 0], ["Ir", "4k", 0.2506, 0.2506, 0.5]], "relaxed_in": "r²SCAN", "starting_structure": "a calculated one from the Alexandria database"}, "ground_state": {"method": "r²SCAN", "program": "dft", "energy_above_hull_meV_per_atom": 40, "magnetic_order": "ferrimagnetic"}, "notes_on_the_results": {"notes": ["The parameters are for atoms at rest. Velocities are for the γ ray of 73 keV. The splitting has the sign of eQVzz, for the ground level's tabulated quadrupole moment Q of +751 mb (Stone, IAEA, INDC(NDS)-0833, 2021). A site's number counts its element's sites in the structure's order.", "At Ir1 the calculation gives a contact hyperfine field of +14.2 T, counted as positive along the crystal's net spin moment.", "At Ir2 the calculation gives a contact hyperfine field of +20.0 T, counted as positive along the crystal's net spin moment.", "By Löwdin's projections in the DFT code, Ir1's d orbitals hold 7.89 electrons, and dxy + dx²−y² − (dxz + dyz)/2 − dz² is +0.07, with z along the axis of Vzz; Ir2's d orbitals hold 7.90 electrons, and dxy + dx²−y² − (dxz + dyz)/2 − dz² is +0.07, with z along the axis of Vzz. These counts move charge from anions to cations, so they compare only between sites with like neighbours, and to about 0.03 electron. A positive imbalance makes Vzz more positive, but uneven p orbitals, which aren't counted, often outweigh it.", "The isomer shift is against Ir metal, from the density at the nucleus by a straight line that is fitted to the measured shifts of 7 sites. So few sites make the known error itself unsure, and five of them are complex ions, which we calculated in salts of our own choice."]}, "run_times": {"this_property": ["r²SCAN single point with electric field gradients, 3 runs (8 atoms, 3,564 k-points, spin-polarised): 39 to 56 s each on 16 vCPUs (Intel Xeon), summing to 2.3 min.", "r²SCAN search for the lowest filling of the orbitals with electric field gradients (8 atoms, 3,564 k-points, spin-polarised): 3.3 min on 16 vCPUs (Intel Xeon).", "r²SCAN single point with electric field gradients on a coarser k-mesh as a check, 3 runs (8 atoms, 1,764 k-points, spin-polarised): 86 s to 1.7 min each on 4 vCPUs (Intel Xeon), summing to 4.8 min.", "r²SCAN search for the lowest filling of the orbitals with electric field gradients on a coarser k-mesh as a check (8 atoms, 1,764 k-points, spin-polarised): 3.5 min on 4 vCPUs (Intel Xeon).", "r²SCAN single point (8 atoms, 784 k-points, spin-polarised): 71 s on 4 vCPUs (AMD EPYC).", "Together these used 2.1 vCPU-hours."]}}